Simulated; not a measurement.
{"formula": "RbPuGeTe3", "space_group": "P2_1/m", "property": "Bader charges", "method": {"name": "r²SCAN+rVV10, with Bader's analysis of the density", "program": "our DFT code", "known_error": "In our tests on over 100 crystals, our DFT code's and VASP's mean charges of an element differed by 0.01 e in the median, and by about 0.3 e at most, in perchlorates, where our DFT code's match a calculation with all the electrons."}, "notes": ["Sites are numbered by element in the order of the structure's list, and are given only where an element's atoms differ by 0.05 e or more.", "A Bader charge is not an oxidation state: in a salt it's usually smaller, and in an alloy it also counts how the atoms share the space.", "Our own script averages the atoms' charges, and gives any maximum of the density on a bond between two like atoms of a non-metal or metalloid to those atoms.", "The values leave out spin–orbit coupling.", "The remaining notes are on the crystal's structure and ground state.", "A partly filled 5f shell has several states in r²SCAN, and a calculation can end in one that is up to 0.1 eV per atom above the lowest, with another gap and another ranking of the magnetic orders.", "With moments on an open 5f shell, the gap in r²SCAN+rVV10 was typically one to two thirds of HSE06's in our tests, both without spin–orbit coupling, which may narrow them.", "With spin–orbit coupling a gap in r²SCAN+rVV10 is usually too narrow, so it needn't be nearer the real one than the gap without.", "r²SCAN+rVV10 can choose the wrong magnetic order, or give one to a crystal that really has none."], "caution": "The crystal's structure or ground state is in some doubt; see the notes after the results.", "structure": {"cell": {"a": 9.275, "b": 4.315, "c": 11.945, "beta": 110.2}, "sites": [["Rb", "2e", 0.2322, 0.25, 0.2846], ["Pu", "2e", 0.6318, 0.25, 0.1628], ["Ge", "2e", 0.1203, 0.25, 0.5515], ["Te", "2e", 0.107, 0.25, 0.7706], ["Te", "2e", 0.6257, 0.25, 0.8989], ["Te", "2e", 0.6724, 0.25, 0.4365]], "relaxed_in": "r²SCAN+rVV10", "starting_structure": "a calculated one from the Alexandria database"}, "values": {"mean_charges_e": {"Rb": 0.79, "Pu": 1.58, "Ge": 0.32, "Te": -0.9}, "charges_of_unlike_sites_e": {"Te1": -0.83, "Te2": -1.15, "Te3": -0.72}, "mean_basin_volumes_Å3": {"Rb": 29.1, "Pu": 23.0, "Ge": 22.6, "Te": 47.2}}, "ground_state": {"method": "r²SCAN+rVV10", "program": "our DFT code", "energy_above_hull_meV_per_atom": 38, "magnetic_order": "ferromagnetic", "kind_of_order_is_decided_in_this_method": false}, "notes_on_the_results": {"notes": ["The basins leave out 4% of the cell, where the density is under 0.001 electrons per bohr³.", "The remaining notes are on the crystal's structure and ground state.", "The ground state's moments on plutonium are the spins alone, without the orbital moments that spin–orbit coupling brings. The real moments on plutonium, and their order, may be quite different, or they may vanish.", "The magnetic order is undecided, since the lowest states are too close to rank with confidence."]}, "run_times": {"this_property": ["Our DFT code, r²SCAN+rVV10 single point with Bader charges (12 atoms, 128 k-points, spin-polarised): 3.6 min on 16 vCPUs (Intel Xeon)."]}}